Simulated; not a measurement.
{"formula": "K2NbO3F", "space_group": "I4mm", "property": "spin–orbit splittings at the band edges", "method": {"name": "r²SCAN with spin–orbit coupling", "program": "dft", "known_error": "In our tests on 11 semiconductors with no atom heavier than tellurium, r²SCAN's split-off energies were typically 5% under the measured ones (in Carrier and Wei, arXiv:cond-mat/0403409), while its gaps are usually too narrow, and its spin splittings have had only one test against measurement (Sakano et al., arXiv:1205.3005)."}, "notes": ["The bands, and so the gap, were made self-consistent with spin–orbit coupling, with no atom moved.", "Coordinates of k are in the reciprocal axes of the conventional cell.", "The remaining notes are on the crystal's structure and ground state.", "The gap in r²SCAN is typically 20 to 30% too narrow, by our tests."], "values": {"r²SCAN_gap_without_the_coupling_eV": 2.14, "r²SCAN_gap_with_the_coupling_eV": 2.14, "valence_top_at": "near k = (0.5, 0.5, 0.33)", "conduction_bottom_at": "Γ", "valence_spin_splitting_meV": 0, "valence_spin_splitting_coefficient_α_eV_Å": "under 0.05", "conduction_spin_splitting_meV": 0, "conduction_spin_splitting_coefficient_α_eV_Å": "under 0.05"}, "structure": {"cell": {"a": 3.957, "c": 13.704}, "sites": [["K", "2a", 0, 0, 0], ["K", "2a", 0, 0, 0.3065], ["Nb", "2a", 0, 0, 0.6454], ["O", "2a", 0, 0, 0.5128], ["O", "4b", 0, 0.5, 0.1621], ["F", "2a", 0, 0, 0.81]], "relaxed_in": "r²SCAN", "starting_structure": "a calculated one from the Materials Project"}, "ground_state": {"method": "r²SCAN", "program": "dft", "energy_above_hull_meV_per_atom": 0, "magnetic_order": "none"}, "notes_on_the_results": {"notes": ["Without the coupling, neither edge is a threefold level that lies clear of the other bands, so no split-off energy is given.", "Spins at the valence edge: the band's two branches lie within 1 meV of each other. Near the zone-boundary point k = (0.5, 0.5, 0) they have no splitting that is linear in k, or one with a coefficient under 0.05 eV Å.", "Spins at the conduction edge: the band's two branches lie within 1 meV of each other. Near Γ they have no splitting that is linear in k, or one with a coefficient under 0.05 eV Å. The fit gives about 0.006, which is too small to be resolved here."]}, "run_times": {"this_property": ["r²SCAN+SOC single point with band energies (7 atoms, 100 k-points, with a search for the band edges over many further k-points): 14 s on 16 vCPUs (Intel Xeon)."]}}